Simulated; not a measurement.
{"formula": "MnIn2AlS6", "space_group": "C2/c", "property": "effective masses", "method": {"name": "r²SCAN without spin–orbit coupling or phonons, as the bare bands' conductivity masses, averaged over each edge's carriers at 300 K", "program": "The DFT code and BoltzTraP2 26.3.1"}, "notes": ["A carrier's mass is the harmonic mean over directions.", "The distance to the next band is the least at one k-point, among the states within 0.1 eV of the edge.", "The masses are averaged over magnetic domains.", "Spin–orbit coupling on its heavy atoms can change the masses markedly.", "The moments are held in their order, which a real crystal may have lost at 300 K. Another order, even of nearly the same energy, can halve or double a heavy mass.", "The remaining notes are on the crystal's structure and ground state.", "r²SCAN can choose the wrong magnetic order, or give one to a crystal that really has none."], "caution": "Some of these results are doubtful; see the notes after them.", "structure": {"cell": {"a": 11.94, "b": 10.813, "c": 6.6, "beta": 95.35}, "sites": [["Mn", "4e", 0, 0.0855, 0.25], ["In", "8f", 0.1824, 0.4018, 0.2855], ["Al", "4e", 0, 0.7521, 0.25], ["S", "8f", 0.108, 0.0823, 0.6238], ["S", "8f", 0.1115, 0.2256, 0.0811], ["S", "8f", 0.1297, 0.3946, 0.6373]], "relaxed_in": "r²SCAN", "starting_structure": "a calculated one from the Alexandria database"}, "values": {"electron_mass_mₑ": 3.8, "electron_masses_by_direction_mₑ": {"at 4° from [10−1]": 2.3, "along b": 3.8, "at 28° from [101]": 13}, "electron_density_of_states_mass_mₑ": 5.8, "effective_density_of_conduction_states_at_300_K_per_cm3": 3.5e+20, "distance_to_the_next_conduction_band_of_its_spin_eV": 0.0, "hole_mass_mₑ": 3.6, "hole_masses_by_direction_mₑ": {"at 2° from c": 2.0, "along b": 6.0, "at 2° from the normal to the bc plane": 6.1}, "hole_density_of_states_mass_mₑ": 4.7, "effective_density_of_valence_states_at_300_K_per_cm3": 2.6e+20, "distance_to_the_next_valence_band_of_its_spin_eV": 0.0}, "ground_state": {"method": "r²SCAN", "program": "dft", "energy_above_hull_meV_per_atom": 84, "magnetic_order": "antiferromagnetic"}, "notes_on_the_results": {"notes": ["The gap of these bands, 0.69 eV, is well under HSE06's, 1.21, but HSE06 can overstate the gaps of such compounds, so either may be the nearer.", "The magnetic cell is twice as large as the crystal's primitive cell. That folds the bands, so the next band can be the same one, brought from another wavevector.", "The remaining notes are on the crystal's structure and ground state.", "In its magnetic order, a distortion strains the crystal by up to 0.2%, which is averaged out in the structure that is given.", "Without a U, the gap in r²SCAN of a compound with moments on an open d shell can be several times too narrow."], "on_the_method": {"known_error": "We have no test on magnets or on bands as narrow as its electrons' and holes', whose masses depend strongly on the functional, and whose real carriers often hop as small polarons."}}, "run_times": {"this_property": ["r²SCAN single point with band energies, 9 runs (40 atoms, 54 k-points, spin-polarised): from 32 s (bands at 2 k-points) to 4.0 min (bands at 160 k-points) on 16 vCPUs (AMD EPYC), summing to 22 min.", "BoltzTraP2, band interpolation and Boltzmann transport (40 atoms, 14 bands, 776 irreducible k-points): 25 s on 4 vCPUs (AMD EPYC).", "Together these used 5.9 vCPU-hours."]}}